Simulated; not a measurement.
{"formula": "Li2MgSnCl6", "space_group": "R3", "property": "electric field gradients and quadrupole couplings", "method": {"name": "r²SCAN", "program": "dft", "known_error": "In our tests on 74 crystals, 83 quadrupole couplings of various elements lay typically 10% from the measured ones, and within 25% four times in five, though small ones can be far off."}, "notes": ["The gradients are for atoms at rest. Vzz is the tensor's principal value of largest size. A coupling is the size of eQVzz/h, for the isotope's tabulated quadrupole moment Q (Stone, IAEA, INDC(NDS)-0833, 2021). A site's number counts its element's sites in the structure's order.", "Spin–orbit coupling is left out, which can move the gradients at and beside Sn. In our tests it moved some heavy elements' by next to nothing, and Bi's in Bi₂Se₃ by over half.", "The remaining notes are on the crystal's structure and ground state.", "The gap of a halide in r²SCAN is typically 25 to 35% too narrow, by our tests."], "values": {"sites": {"Li1": {"Vzz_1e21_V_per_m2": 0.034, "asymmetry": 0.0, "isotope": "7Li", "quadrupole_coupling_size_MHz": 0.033, "highest_NQR_line_MHz": 0.016}, "Li2": {"Vzz_1e21_V_per_m2": 0.0}, "Mg": {"Vzz_1e21_V_per_m2": 0.054, "asymmetry": 0.0, "isotope": "25Mg", "quadrupole_coupling_size_MHz": 0.259, "highest_NQR_line_MHz": 0.078}, "Sn": {"Vzz_1e21_V_per_m2": 1.34, "asymmetry": 0.0}, "Cl1": {"Vzz_1e21_V_per_m2": 6.47, "asymmetry": 0.7, "Vzz_axis": "at 21° to its shortest bond (to Mg)", "isotope": "35Cl", "quadrupole_coupling_size_MHz": 12.8, "highest_NQR_line_MHz": 6.89}, "Cl2": {"Vzz_1e21_V_per_m2": 5.3, "asymmetry": 0.58, "Vzz_axis": "at 69° to its shortest bond (to Li)", "isotope": "35Cl", "quadrupole_coupling_size_MHz": 10.5, "highest_NQR_line_MHz": 5.52}}}, "structure": {"cell": {"a": 6.565, "c": 17.994}, "sites": [["Li", "3a", 0, 0, 0], ["Li", "3a", 0, 0, 0.4929], ["Mg", "3a", 0, 0, 0.6898], ["Sn", "3a", 0, 0, 0.1979], ["Cl", "9b", 0.0044, 0.335, 0.7591], ["Cl", "9b", 0.0182, 0.6257, 0.2663]], "relaxed_in": "r²SCAN", "starting_structure": "a calculated one from the Alexandria database"}, "ground_state": {"method": "r²SCAN", "program": "dft", "energy_above_hull_meV_per_atom": 45, "magnetic_order": "none"}, "notes_on_the_results": {"notes": ["By Löwdin's projections, Cl1's p orbital along the axis of Vzz holds 1.82 electrons, and the two across it 1.93 each on average; Cl2's p orbital along the axis of Vzz holds 1.81 electrons, and the two across it 1.92 each on average. These counts move charge from anions to cations, so they compare only between sites with like neighbours, and to about 0.03 electron. In our tests an imbalance of under 0.2 electron followed the gradient poorly.", "At Li2, Vzz is under 0.005 in size, and is counted as zero."]}, "run_times": {"this_property": ["r²SCAN single point with electric field gradients (10 atoms, 6×6×6 k-mesh): 24 s on 4 vCPUs (Intel Xeon).", "r²SCAN single point (10 atoms, 6×6×6 k-mesh): 32 s on 4 vCPUs (Intel Xeon).", "Together these used 3.7 vCPU-minutes."]}}